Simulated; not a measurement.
{"formula": "NiCoPd2Te6", "space_group": "R3", "property": "band gap", "method": {"name": "HSE06, without phonons or spin–orbit coupling", "program": "dft", "known_error": "In our tests HSE06 left no gap in two magnets that are measured to have one of about 1 eV or more."}, "notes": ["The calculation keeps the crystal's symmetry, so it could miss a gap that needs orbitals or charges to order, or atoms to pair.", "The remaining notes are on the crystal's structure and ground state.", "r²SCAN can give a metal moments that are too large, or that the real one lacks, and can choose the wrong order."], "values": {"band_gap_eV": 0.0}, "structure": {"cell": {"a": 6.789, "c": 17.515}, "sites": [["Ni", "3a", 0, 0, 0], ["Co", "3a", 0, 0, 0.5012], ["Pd", "3a", 0, 0, 0.302], ["Pd", "3a", 0, 0, 0.8029], ["Te", "9b", -0.0189, 0.632, 0.2363], ["Te", "9b", 0.0362, 0.3559, 0.0704]], "relaxed_in": "r²SCAN", "starting_structure": "a calculated one from the Alexandria database"}, "ground_state": {"method": "r²SCAN", "program": "dft", "energy_above_hull_meV_per_atom": 82, "band_gap_eV": 0.0, "band_gap_with_spin_orbit_eV": 0.0, "magnetic_order": "ferromagnetic"}, "notes_on_the_results": {"notes": ["Neither spin has a gap at the Fermi level in HSE06."]}, "run_times": {"this_property": ["HSE06 single point with band energies, 2 runs (10 atoms, 4×4×4 k-mesh, bands at 6 k-points, spin-polarised): 1.9 min each on 16 vCPUs (AMD EPYC).", "PBEsol+U single point, 6 runs (10 atoms, 16 k-points, spin-polarised): 11 to 25 s each on 4 vCPUs, summing to 98 s.", "PBEsol+U search for the lowest filling of the orbitals (10 atoms, 16 k-points, spin-polarised, light settings): 25 s on 4 vCPUs (Intel Xeon).", "Together these used 69 vCPU-minutes."]}}